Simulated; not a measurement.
{"formula": "Mg2Pd6Au", "space_group": "P4_2/mnm", "property": "optical response and colour of a metal", "method": {"name": "r²SCAN", "program": "dft", "known_error": "In our tests on 21 metals, its reflectance near 633 nm missed the measured one by 4 percentage points in the median, but by 19 to 28 in copper, TiN and AuAl₂, and in an earlier test by 38 in VN."}, "notes": ["The spectrum is that of independent particles, without local fields or spin–orbit coupling. The free electrons' damping isn't calculated, but taken as 0.1 eV. The transitions between bands are smeared by 0.1 eV, and their lifetimes, which would smooth peaks and dips, are left out.", "A reflectance is a flat surface's at normal incidence, and the colour is that of its mirror reflection in daylight. They and ε are means over polarisations. The film is free-standing and has that mean ε, and the sunlight is AM1.5G. The sphere is far smaller than the wavelength, and a value for a range is a mean over photon energy.", "The lowest plasmon is taken as the first energy at which ε₁ rises through zero with an ε₂ under 2, or under 5 if that zero is sharp."], "structure": {"cell": {"a": 8.31, "c": 4.029}, "sites": [["Mg", "4f", 0.3281, 0.3281, 0], ["Pd", "4g", 0.3363, 0.6637, 0], ["Pd", "8i", 0.0009, 0.6648, 0], ["Au", "2a", 0, 0, 0]], "relaxed_in": "r²SCAN", "starting_structure": "a calculated one from the Alexandria database"}, "values": {"unscreened_plasma_energy_of_free_electrons_eV": 3.78, "least_unscreened_plasma_energy_over_polarisations_eV": 2.76, "polarisation_of_plasmon_and_onset": "across c", "lowest_plasmon_eV": null, "interband_onset_eV": null, "reflectance_percent": {"450 nm": 55, "550 nm": 57, "633 nm": 61, "650 nm": 62}, "permittivity_at_633_nm": {"ε1": -7.2, "ε2": 19}, "interband_ε2": {"0.5 eV": 72, "0.75 eV": 58, "1 eV": 44, "1.25 eV": 34, "1.5 eV": 26, "2 eV": 18, "3 eV": 11, "5 eV": 5.1}, "plasmonic_quality_−ε1/ε2_at_633_nm": 0.39, "colour_CIELAB": {"L*": 81, "a*": 2, "b*": 3, "C*": 3}, "sunlight_absorbed_by_an_opaque_piece_percent": 37, "daylight_through_a_10_nm_film_percent": 26, "width_of_hyperbolic_range_eV": 0.0, "absorption_of_a_small_sphere_in_water_um2_per_um3": {"400 to 700 nm": 18, "700 to 1350 nm": 4.7}, "mean_interband_ε2_from_800_to_2500_nm": 45}, "ground_state": {"method": "r²SCAN", "program": "dft", "energy_above_hull_meV_per_atom": 0, "magnetic_order": "none"}, "notes_on_the_results": {"notes": ["The free electrons' plasma energy is 3.78 eV (4.2 across c and 2.8 along c). The plasmon is given for light polarised across c, where the crystal conducts best. That polarisation's ε₁ first rises through zero at 6.91 eV, but with an ε₂ of 2.5 that is too damped to count as a plasmon. With such a loss a zero counts only if its width is under a fifth of its energy, and this one's width is 3.99 eV. That polarisation has no plasmon up to 24 eV.", "For light polarised across c, the ε₂ of the transitions between bands is already over 1 at 0.3 eV, the lowest energy that is looked at, so no onset is given.", "At 633 nm, depending on the polarisation, it reflects 61% across c and 63% along c, a contrast of 2 points.", "The absorption of a small sphere of it in water has no strong, clear peak between 0.5 and 5 eV, but rises to 98 μm² per μm³ by 5 eV. The sphere's plasmon needs ε₁ near −3.5 and a small ε₂.", "From 0.32 eV to 0.85 eV, ε₁ is negative for one polarisation and positive for another. But to count as hyperbolic it has to be larger in size than ε₂ in both, and no such range is 0.05 eV wide. Within that stretch it comes nearest at 0.56 eV, where ε is −52 + 73i across c and 31 + 73i along c."]}, "run_times": {"this_property": ["r²SCAN single point with independent-particle optics (18 atoms, 216 k-points, 294 bands, k·p interpolation between the k-points): 4.3 min on 4 vCPUs (AMD EPYC)."]}}